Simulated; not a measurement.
{"formula": "Th6Si2PTe3", "space_group": "C2/m", "property": "Bader charges", "method": {"name": "r²SCAN+rVV10, with Bader's analysis of the density", "program": "our DFT code", "known_error": "In our tests on over 100 crystals, our DFT code's and VASP's mean charges of an element differed by 0.01 e in the median, and by about 0.3 e at most, in perchlorates, where our DFT code's match a calculation with all the electrons."}, "notes": ["A Bader charge is not an oxidation state: in a salt it's usually smaller, and in an alloy it also counts how the atoms share the space.", "Our own script averages the atoms' charges, and gives any maximum of the density on a bond between two like atoms of a non-metal or metalloid to those atoms.", "Electrons between the atoms, as in an electride, count as an atom's unless the density has a maximum there.", "The values leave out spin–orbit coupling."], "values": {"mean_charges_e": {"Th": 1.67, "Si": -2.02, "P": -2.05, "Te": -1.31}, "mean_basin_volumes_Å3": {"Th": 24.9, "Si": 29.4, "P": 27.6, "Te": 37.8}}, "structure": {"cell": {"a": 19.228, "b": 4.281, "c": 8.851, "beta": 106.42}, "sites": [["Th", "4i", 0.1559, 0, 0.1025], ["Th", "4i", 0.1761, 0, 0.5612], ["Th", "4i", 0.4924, 0, 0.7772], ["Si", "4i", 0.3347, 0, 0.6689], ["P", "2a", 0, 0, 0], ["Te", "2c", 0, 0, 0.5], ["Te", "4i", 0.3322, 0, 0.1672]], "relaxed_in": "r²SCAN+rVV10", "starting_structure": "a calculated one from the Alexandria database"}, "ground_state": {"method": "r²SCAN+rVV10", "program": "our DFT code", "energy_above_hull_meV_per_atom": 1, "magnetic_order": "none"}, "run_times": {"this_property": ["Our DFT code, r²SCAN+rVV10 single point with Bader charges (12 atoms, 288 k-points): 42 s on 16 vCPUs (Intel Xeon)."]}}